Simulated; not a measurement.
{"formula": "Ba4Cu3SnO9", "space_group": "Pm-3n", "property": "refractive index and optical absorption", "method": {"name": "r²SCAN by independent particles, moved to HSE06's gap, without excitons, local fields, phonons or spin–orbit coupling", "program": "dft", "known_error": "We have no test on magnets, and in our tests on 54 other crystals with direct gaps over 1.2 eV, it missed the refractive index measured below the gap by 3% on average."}, "notes": ["The onsets share the error of HSE06's gap. In our tests on nine magnetic oxides of copper, HSE06's gap was always wider than the measured one, by 1.4 eV on average.", "The remaining notes are on the crystal's structure and ground state.", "r²SCAN can choose the wrong magnetic order, or give one to a crystal that really has none."], "caution": "Some of these results are doubtful; see the notes after them.", "values": {"refractive_index_at_long_wavelengths": 2.26, "electronic_permittivity": 5.12, "refractive_index_at_589_nm": 2.48, "abbe_number": null, "onset_of_direct_absorption_at_1_per_μm_eV": 2.77, "onset_above_band_gap_eV": 0.45, "onset_of_direct_absorption_at_10_per_μm_eV": 2.83, "direct_absorption_at_589_nm_per_μm": 0, "efficiency_of_an_ideal_solar_cell_0.5_μm_thick_by_direct_absorption_percent": 6.2}, "structure": {"cell": {"a": 7.978}, "sites": [["Ba", "8e", 0.25, 0.25, 0.25], ["Cu", "6b", 0, 0.5, 0.5], ["Sn", "2a", 0, 0, 0], ["O", "6c", 0.25, 0, 0.5], ["O", "12f", 0.2598, 0, 0]], "relaxed_in": "r²SCAN", "starting_structure": "a calculated one from the Materials Project"}, "ground_state": {"method": "r²SCAN", "program": "dft", "energy_above_hull_meV_per_atom": 35, "magnetic_order": "antiferromagnetic"}, "notes_on_the_results": {"notes": ["Every transition is moved up by 1.85 eV, which makes the least direct gap 2.76 eV, as in HSE06. The band gap in HSE06 is 2.32 eV, and without phonons nothing is absorbed between the two.", "The transition across r²SCAN's least direct gap, at Γ, is forbidden or nearly so: its Kane energy 2|p|²/m is under 0.01 eV. The first transition at that point whose mean Kane energy is 1 eV or more lies 2.36 eV higher. But absorption is strong just above that gap, so the transition across the least direct gap doesn't describe the edge.", "Some polarisation reaches 1 per μm at 2.76 eV, and at 2.92 eV all of them do, a spread of 0.16 eV.", "Up to 10 eV, the mean ε₂, smoothed by 0.1 eV, has peaks of 7.8 at 3.2 eV and 3.7 at 5.9 eV.", "The mean index rises by 0.3003 from 656 to 486 nm, for an Abbe number of 4.9, which doesn't count, since with phonons the crystal would absorb some of that light across its indirect gap.", "Sunlight (AM1.5G) offers 8.7 mA/cm² above the band gap of 2.32 eV, of which a film 500 nm thick on a mirror, with no reflection at its front, absorbs 3.4 by direct transitions. With only the radiative loss of a perfect absorber with that gap, a film's efficiency would be 6.2%. With so indirect a gap a real film also absorbs with a phonon's help, as silicon does, and could be far more efficient. That is as uncertain as the absorption near the edge.", "The shift exceeds the gap that it corrects, so the strength of the absorption near the edge is uncertain. Where that absorption is strong, the index is uncertain too, even at long wavelengths. In a magnet one shift for all transitions is crude, and those within an ion's own shell, which colour many such crystals, are missing. Its magnetic order, with its orbitals, has less symmetry than the given structure, and so adds to any difference between polarisations. Domains, or warmth, would average that part out.", "The order of its spins splits polarisations that the given structure makes alike, so the spread of the onsets is unsure, and the birefringence may owe something to that order.", "The remaining notes are on the crystal's structure and ground state.", "Without a U, the gap in r²SCAN of a compound with moments on an open d shell can be several times too narrow."]}, "run_times": {"this_property": ["HSE06 single point with band energies (34 atoms, 3×3×3 k-mesh, bands at 9 k-points, spin-polarised): 81 s on 32 vCPUs (AMD EPYC).", "r²SCAN single point with independent-particle optics (34 atoms, 5×5×5 k-mesh, 311 bands, k·p interpolation between the k-points, spin-polarised): 3.5 min on 16 vCPUs (AMD EPYC).", "r²SCAN single point with independent-particle optics (34 atoms, 5×5×5 k-mesh, 1 k-point for the optics, 84 empty bands, spin-polarised): 1.8 min on 16 vCPUs (AMD EPYC).", "Together these used 2.1 vCPU-hours."]}}